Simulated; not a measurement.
{"series": "Films of LaPt (space group Cmcm) with diffuse faces", "what_changes": "the face and the current's direction", "about": "These values are gathered from the members' own records, and the series may have further members that aren't given here. A pair of members is compared in the methods that have both. The methods disagree on it if two put it in opposite orders, each by more than any stated margin, and it's otherwise too close to tell if one is within that margin. Signs are counted likewise. A percentage is null where the mean size is within the margin. Agreement between methods doesn't show that they're right.", "quantities": [{"quantity": "the resistivity at 10 nm and 295 K, in µΩ cm", "methods_and_checks": ["Plane-wave PAW DFT, on perfect crystals, each at its functional's own 0 K lattice. Each film or square line is a flawless single crystal at 295 K, with the bulk's bands, and with walls that are assumed to scatter every electron diffusely. Grain boundaries, liners, surface states and confinement are left out, so the narrowest widths only show that model's limit. It's solved in the relaxation-time approximation, in which each state takes the transport time of the nearest patch of the Fermi surface in the bulk's full Boltzmann solution for scattering by phonons. A mean is over 192 evenly spread orientations, as for long grains in series. This model passed its lab check on elemental metals' films. With diffuse faces the main method differed from 16 measured rises in resistivity of thin single-crystal films, of 6 elemental metals and nearly all from one laboratory, by 39% on average (12 too low), where our limit for passing is 50%, and gave about half of the one magnet's. It differed from 12 less certain values by a factor of 1.5 on average. An earlier study of this model missed a stricter limit on more films. Lines are unchecked. No compound has a firm check. The indices count a conventional cell whose a, b and c are 3.99, 11.20 and 4.53 Å."], "members": [{"member": "(001), with the current along [100]", "r²SCAN": 24.4, "PBEsol": 21.3, "RPBE": 22.8, "r²SCAN with spin–orbit coupling": 25.8}, {"member": "(001), with the current at right angles to [100]", "r²SCAN": 35.3, "PBEsol": 31.7, "RPBE": 34.9, "r²SCAN with spin–orbit coupling": 48.6}, {"member": "(100), with the current along [001]", "r²SCAN": 17.0, "PBEsol": 14.6, "RPBE": 15.7, "r²SCAN with spin–orbit coupling": 19.0}, {"member": "(100), with the current at right angles to [001]", "r²SCAN": 30.6, "PBEsol": 26.8, "RPBE": 29.4, "r²SCAN with spin–orbit coupling": 40.9}, {"member": "(010), with the current along [100]", "r²SCAN": 22.9, "PBEsol": 19.8, "RPBE": 21.3, "r²SCAN with spin–orbit coupling": 24.8}, {"member": "(010), with the current at right angles to [100]", "r²SCAN": 18.0, "PBEsol": 15.5, "RPBE": 16.8, "r²SCAN with spin–orbit coupling": 20.4}, {"member": "(110), with the current along [001]", "r²SCAN": 17.4, "PBEsol": 15.0, "RPBE": 16.2, "r²SCAN with spin–orbit coupling": 19.4}, {"member": "(110), with the current at right angles to [001]", "r²SCAN": 30.9, "PBEsol": 27.2, "RPBE": 29.9, "r²SCAN with spin–orbit coupling": 40.6}, {"member": "(101), with the current along [10-1]", "r²SCAN": 22.4, "PBEsol": 19.6, "RPBE": 21.2, "r²SCAN with spin–orbit coupling": 25.3}, {"member": "(101), with the current at right angles to [10-1]", "r²SCAN": 33.7, "PBEsol": 30.0, "RPBE": 33.3, "r²SCAN with spin–orbit coupling": 46.3}, {"member": "(011), with the current along [100]", "r²SCAN": 24.3, "PBEsol": 21.2, "RPBE": 22.7, "r²SCAN with spin–orbit coupling": 25.8}, {"member": "(011), with the current at right angles to [100]", "r²SCAN": 31.9, "PBEsol": 28.4, "RPBE": 31.2, "r²SCAN with spin–orbit coupling": 43.0}, {"member": "(111), with the current along [1-10]", "r²SCAN": 32.6, "PBEsol": 28.9, "RPBE": 31.9, "r²SCAN with spin–orbit coupling": 43.8}, {"member": "(111), with the current at right angles to [1-10]", "r²SCAN": 22.1, "PBEsol": 19.3, "RPBE": 20.8, "r²SCAN with spin–orbit coupling": 25.3}], "agreement": {"margin": 0.3, "all methods": {"on_each_member's_sign": {"agree": 14, "disagree": 0}, "on_each_pair's_order": {"agree": 86, "disagree": 2, "too_close_to_tell": 3}}, "PBEsol against r²SCAN": {"on_each_member's_sign": {"agree": 14, "disagree": 0}, "on_each_pair's_order": {"agree": 87, "disagree": 0, "too_close_to_tell": 4}, "mean_difference": -3.16, "mean_absolute_difference_as_percent_of_the_mean_size": 12.2, "mean_absolute_difference_in_changes_between_members_as_percent_of_their_mean_size": 8.0}, "RPBE against r²SCAN": {"on_each_member's_sign": {"agree": 14, "disagree": 0}, "on_each_pair's_order": {"agree": 87, "disagree": 0, "too_close_to_tell": 4}, "mean_difference": -1.1, "mean_absolute_difference_as_percent_of_the_mean_size": 4.2, "mean_absolute_difference_in_changes_between_members_as_percent_of_their_mean_size": 6.2}, "r²SCAN with spin–orbit coupling against r²SCAN": {"on_each_member's_sign": {"agree": 14, "disagree": 0}, "on_each_pair's_order": {"agree": 86, "disagree": 2, "too_close_to_tell": 3}, "mean_difference": 6.11, "mean_absolute_difference_as_percent_of_the_mean_size": 23.5, "mean_absolute_difference_in_changes_between_members_as_percent_of_their_mean_size": 71.4}}}]}